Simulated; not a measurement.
{"formula": "Sr2Ni12P7", "space_group": "P-6", "property": "Bader charges", "method": {"name": "r²SCAN, with Bader's analysis of the density", "program": "our DFT code", "known_error": "In our tests on over 100 crystals, our DFT code's and VASP's mean charges of an element differed by 0.01 e in the median, and by about 0.3 e at most, in perchlorates, where our DFT code's match a calculation with all the electrons."}, "notes": ["Sites are numbered by element in the order of the structure's list, and are given only where an element's atoms differ by 0.05 e or more.", "A Bader charge is not an oxidation state: in a salt it's usually smaller, and in an alloy it also counts how the atoms share the space.", "Our own script averages the atoms' charges, and gives any maximum of the density on a bond between two like atoms of a non-metal or metalloid to those atoms.", "Electrons between the atoms, as in an electride, count as an atom's unless the density has a maximum there."], "structure": {"cell": {"a": 9.113, "c": 3.717}, "sites": [["Sr", "1a", 0, 0, 0], ["Sr", "1d", "1/3", "2/3", 0.5], ["Ni", "3j", 0.0962, 0.3909, 0], ["Ni", "3j", 0.3962, 0.2111, 0], ["Ni", "3k", 0.0437, 0.7574, 0.5], ["Ni", "3k", 0.5529, 0.1272, 0.5], ["P", "1e", "2/3", "1/3", 0], ["P", "3j", 0.0688, 0.6314, 0], ["P", "3k", 0.2724, 0.0367, 0.5]], "relaxed_in": "r²SCAN", "starting_structure": "a calculated one from the Alexandria database"}, "values": {"mean_charges_e": {"Sr": 1.3, "Ni": 0.14, "P": -0.6}, "charges_of_unlike_sites_e": {"Ni1": 0.07, "Ni2": 0.1, "Ni3": 0.06, "Ni4": 0.31, "P1": -0.36, "P2": -0.63, "P3": -0.66}, "mean_basin_volumes_Å3": {"Sr": 15.1, "Ni": 10.9, "P": 15.1}}, "ground_state": {"method": "r²SCAN", "program": "our DFT code", "energy_above_hull_meV_per_atom": 94, "magnetic_order": "none"}, "run_times": {"this_property": ["Our DFT code, r²SCAN single point with Bader charges (21 atoms, 468 k-points): 69 s on 16 vCPUs (Intel Xeon)."]}}